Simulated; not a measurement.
{"material": "YSb on BP(110)", "family": "semiconductors under one contact", "design": {"semiconductor": "BP", "face": "(110)", "contact": "YSb"}, "name": "YSb on BP(110)", "semiconductor": "BP", "semiconductor_face": "(110)", "contact": "YSb", "contact_structure": "rock salt", "contact_space_group": "Fm-3m", "spin": "none, so any magnetic order is left out", "terminating_element": null, "segregated_element": null, "method": "Periodic cells of alternating semiconductor and contact, each with two interfaces and its own orientation of the contact, which takes the strain. The learned potential PET-MAD chose each cell's endings and arrangement. Our DFT code then relaxed all but the semiconductor's middle in r²SCAN (PAW, 480 eV). A barrier joins r²SCAN's Fermi level to the bulk's HSE06 band edges through the electrostatic potential in that middle, with spin–orbit coupling in the valence edge. It and the interface energy are means of the cell's two interfaces. The interface energy is against the bulk semiconductor and the strained contact, whose strain energy is the learned potential's, at the chemical potentials given, which are in the middle of any range that is left free, and against the pure element for any added atoms. That with no reservoir has each cell at the potentials that favour it least, of those that the two crystals allow. A relaxation has settled once its forces are under 0.12 eV/Å and the next step promises under 0.03 eV, or once they are under 0.35 eV/Å and two steps have gained under 0.03 eV.", "check_against_measurements": {"summary": "The calculated electron barriers were compared with 84 published values, for cleanly laid metals and a few silicides on 16 semiconductors, and their difference between two semiconductors under one contact was 0.42 eV off (root mean square), or 0.38 eV without two partly finished cases. Diamond, SiC, GaN and ZnO were then set aside, as their barriers had been 0.6 to 1.2 eV off in separate checks of changing the contact, and on the other eleven it was 0.30 eV off, against 0.58 eV for predicting none, with barriers that were 0.16 eV too low on average, and nearly 0.4 eV on ZnS, ZnTe and CdTe. The difference between two contacts on one III–V crystal was worse than predicting none, and so was that between two nitrides or other such compounds on Si or Ge. On Ge, counting a later comparison, six of the seven contacts that were calculated under 0.35 eV measure 0.49 to 0.60. The ordered alloys, InAs, GaSb, AlSb, AlP, BP, BAs, BeTe, CdSe, the polar faces of CdS, compound contacts on any of these but Si and Ge, hole barriers, interface energies and the effect of changing the face are unchecked.", "properties": {"electron barrier": {"bar": "missed, with an error in a change of 0.42 eV, against a bar of 0.40 and 1.50 for predicting no change, once two partly finished cases are counted", "least_change_taken_as_resolved": "0.45 eV"}}, "failed": {"a barrier's change between two contacts on one III–V crystal": "an error in a change of 0.22 eV, against a bar of 0.40 and 0.17 for predicting no change", "a barrier's change between two nitrides or other such compounds on Si or Ge": "an error in a change of 0.36 eV, against a bar of 0.40 and 0.26 for predicting no change"}}, "notes": ["every interface is clean and at 0 K; the search lets the outer 3 to 4 Å of each crystal mix, which for a reactive metal can take up most or all of the contact, as that may be only 11 Å thick", "the search is short and can miss the lowest arrangement, and the barriers have no image lowering or band bending", "the k-mesh is shifted to leave out the zone's centre, so states at a band's very edge aren't sampled; a negative barrier means that the Fermi level lies in the band, and its size is rough", "VASP supplied the band edges' small steps from the k-mesh to the true extrema, and the spin–orbit shift"], "caution": "Some of these results are doubtful; see the notes after them.", "electron_barrier_eV": 1.33, "hole_barrier_eV": 0.62, "hse06_band_gap_eV": 1.95, "interface_energy_J_per_m2": 1.69, "interface_energy_with_no_reservoir_J_per_m2": 2.28, "values_are": "means over the cells", "cells_without_a_result": 0, "barrier_standard_error_eV": 0.1, "barrier_standard_error_is": "from the 0.14 eV by which such a contact's cells usually scatter", "chemical_potentials_against_the_elements_eV": {"B": -0.48, "P": -0.48, "Y": -1.42, "Sb": -1.42}, "cells": [{"contact_face": "(110)", "contact_strains_percent": [3.2, 3.2], "area_angstrom2": 58.1, "formula": "B46P49Sb13Y14", "electron_barrier_eV": 1.26, "hole_barrier_eV": 0.69, "interface_energy_J_per_m2": 1.63, "rough_electron_barriers_at_the_semiconductors_upper_and_lower_faces_from_the_field_in_its_middle_eV": [1.2, 1.32], "k_mesh": [4, 4, 1], "largest_force_eV_per_angstrom": 0.081, "relaxation_settled": true, "thickest_mixed_layer_angstrom": 0.7, "contact_atoms": 27, "contact_atoms_over_3.6_angstrom_from_the_semiconductors": 18, "structure_from_the_learned_potential": {"lattice_angstrom": [[6.409, 4.532, 0.0], [-6.409, 4.532, 0.0], [1.967, -2.554, 33.893]], "species": ["Y", "Sb", "Sb", "Y", "P", "Y", "Sb", "Y", "B", "P", "P", "P", "B", "P", "B", "B", "P", "B", "P", "P", "B", "P", "B", "B", "P", "B", "P", "B", "P", "B", "P", "B", "P", "B", "P", "B", "P", "B", "P", "B", "P", "B", "P", "B", "P", "B", "P", "B", "P", "B", "P", "B", "P", "B", "P", "B", "P", "B", "P", "B", "P", "B", "P", "B", "P", "B", "P", "B", "P", "B", "P", "B", "P", "B", "P", "B", "P", "B", "P", "B", "P", "B", "P", "B", "P", "B", "P", "B", "B", "P", "P", "P", "B", "B", "P", "B", "P", "P", "B", "B", "P", "P", "Y", "Sb", "Sb", "Y", "Sb", "Sb", "Y", "Y", "Y", "Y", "Sb", "Sb", "Y", "Y", "Sb", "Sb", "Y", "Y", "Sb", "Sb"], "cartesian_positions_angstrom": [[4.472, 3.288, -12.734], [1.17, 3.239, -12.652], [1.22, 7.919, -12.542], [-2.123, 3.526, -12.162], [-1.856, 5.936, -10.726], [0.904, 5.421, -10.612], [4.19, 5.352, -10.48], [1.67, 1.334, -10.064], [-1.576, 6.824, -8.909], [3.268, 3.523, -8.911], [-0.047, 3.368, -8.932], [0.059, 7.982, -8.874], [-1.666, 2.325, -8.788], [-3.262, 3.459, -8.825], [1.607, 6.996, -8.479], [-0.012, 4.483, -7.269], [-1.591, 5.68, -7.271], [3.229, 4.527, -7.207], [-1.607, 1.158, -7.206], [1.601, 5.604, -7.203], [0.003, 0.025, -7.197], [1.613, 1.143, -7.206], [-3.194, 4.57, -7.192], [1.602, 6.8, -5.603], [-0.005, 3.402, -5.618], [-1.595, 6.791, -5.629], [-3.195, 3.404, -5.609], [-1.596, 2.269, -5.596], [3.212, 3.39, -5.615], [1.6, 2.275, -5.617], [-0.003, 7.934, -5.612], [-3.205, 4.532, -4.006], [1.602, 5.665, -4.006], [0.0, 0.0, -4.006], [-1.602, 5.665, -4.006], [0.0, 4.532, -4.006], [-1.602, 1.133, -4.006], [3.205, 4.532, -4.006], [1.602, 1.133, -4.006], [-1.602, 6.798, -2.403], [-3.205, 3.399, -2.403], [1.602, 2.266, -2.403], [0.0, 7.931, -2.403], [1.602, 6.798, -2.403], [0.0, 3.399, -2.403], [-1.602, 2.266, -2.403], [3.205, 3.399, -2.403], [-6.409, 4.532, -0.801], [-1.602, 5.665, -0.801], [3.205, 4.532, -0.801], [1.602, 1.133, -0.801], [-3.205, 4.532, -0.801], [1.602, 5.665, -0.801], [0.0, 4.532, -0.801], [-1.602, 1.133, -0.801], [1.602, 2.266, 0.801], [0.0, 7.931, 0.801], [-1.602, 2.266, 0.801], [3.205, 3.399, 0.801], [-1.602, 6.798, 0.801], [-3.205, 3.399, 0.801], [1.602, 6.798, 0.801], [0.0, 3.399, 0.801], [3.205, 4.532, 2.403], [1.602, 1.133, 2.403], [0.0, 4.532, 2.403], [-1.602, 1.133, 2.403], [0.0, 0.0, 2.403], [-1.602, 5.665, 2.403], [-3.205, 4.532, 2.403], [1.602, 5.665, 2.403], [-1.602, 2.266, 4.006], [3.205, 3.399, 4.006], [1.602, 6.798, 4.006], [0.0, 3.399, 4.006], [1.602, 2.266, 4.006], [0.0, 7.931, 4.006], [-1.602, 6.798, 4.006], [-3.205, 3.399, 4.006], [-0.004, 4.533, 5.601], [-1.596, 1.128, 5.622], [-3.207, 4.519, 5.603], [1.59, 5.661, 5.622], [3.201, 4.54, 5.629], [1.604, 1.132, 5.609], [-0.001, 0.001, 5.601], [-1.609, 5.663, 5.609], [-1.608, 6.814, 7.202], [1.598, 2.281, 7.204], [-3.21, 3.325, 7.198], [0.003, 3.418, 7.212], [-0.013, 7.95, 7.212], [-1.578, 2.249, 7.237], [1.568, 6.78, 7.238], [3.2, 3.424, 7.25], [-3.212, 4.6, 8.576], [-1.685, 5.637, 8.81], [-4.737, 5.639, 8.813], [-0.047, 4.573, 8.792], [0.033, 0.042, 8.793], [1.482, 5.783, 8.984], [-1.497, 1.256, 8.985], [3.194, 3.265, 10.136], [-0.112, 3.065, 10.6], [0.084, 7.603, 10.606], [-3.219, 2.87, 10.715], [-3.212, 5.38, 12.628], [3.2, 5.182, 12.739], [0.078, 0.797, 12.835], [-0.092, 5.312, 12.819], [3.201, 2.97, 14.876], [-3.206, 3.066, 14.837], [0.003, 7.565, 14.9], [-0.014, 3.059, 14.919], [-0.016, 5.326, 17.098], [-0.011, 0.755, 17.048], [3.186, 5.295, 16.97], [-3.211, 5.286, 17.036], [3.245, 3.068, 19.179], [-3.224, 2.975, 19.163], [-0.007, 7.668, 19.211], [-0.004, 2.956, 19.186]]}, "structure_relaxed_in_r2scan": {"lattice_angstrom": [[6.409, 4.532, 0.0], [-6.409, 4.532, 0.0], [1.98, -2.596, 33.87]], "species": ["Y", "Sb", "Sb", "Y", "P", "Y", "Sb", "Y", "B", "P", "P", "P", "B", "P", "B", "B", "P", "B", "P", "P", "B", "P", "B", "B", "P", "B", "P", "B", "P", "B", "P", "B", "P", "B", "P", "B", "P", "B", "P", "B", "P", "B", "P", "B", "P", "B", "P", "B", "P", "B", "P", "B", "P", "B", "P", "B", "P", "B", "P", "B", "P", "B", "P", "B", "P", "B", "P", "B", "P", "B", "P", "B", "P", "B", "P", "B", "P", "B", "P", "B", "P", "B", "P", "B", "P", "B", "P", "B", "B", "P", "P", "P", "B", "B", "P", "B", "P", "P", "B", "B", "P", "P", "Y", "Sb", "Sb", "Y", "Sb", "Sb", "Y", "Y", "Y", "Y", "Sb", "Sb", "Y", "Y", "Sb", "Sb", "Y", "Y", "Sb", "Sb"], "cartesian_positions_angstrom": [[4.48, 3.306, -12.702], [1.182, 3.301, -12.597], [1.236, 7.932, -12.541], [-2.08, 3.497, -12.23], [-1.872, 5.928, -10.721], [0.83, 5.499, -10.546], [4.099, 5.366, -10.46], [1.69, 1.342, -10.067], [-1.563, 6.814, -8.891], [3.292, 3.493, -8.896], [-0.06, 3.334, -8.912], [0.059, 7.972, -8.865], [-1.698, 2.326, -8.782], [-3.268, 3.485, -8.788], [1.612, 7.032, -8.387], [-0.02, 4.474, -7.266], [-1.593, 5.679, -7.258], [3.235, 4.512, -7.21], [-1.614, 1.153, -7.202], [1.603, 5.57, -7.202], [0.008, 0.038, -7.172], [1.605, 1.162, -7.208], [-3.207, 4.584, -7.157], [1.601, 6.813, -5.604], [-0.007, 3.4, -5.612], [-1.592, 6.791, -5.621], [-3.195, 3.401, -5.601], [-1.6, 2.27, -5.593], [3.216, 3.388, -5.61], [1.598, 2.284, -5.613], [-0.006, 7.932, -5.607], [-3.205, 4.532, -4.006], [1.602, 5.665, -4.006], [0.0, 0.0, -4.006], [-1.602, 5.665, -4.006], [0.0, 4.532, -4.006], [-1.602, 1.133, -4.006], [3.205, 4.532, -4.006], [1.602, 1.133, -4.006], [-1.602, 6.798, -2.403], [-3.205, 3.399, -2.403], [1.602, 2.266, -2.403], [0.0, 7.931, -2.403], [1.602, 6.798, -2.403], [0.0, 3.399, -2.403], [-1.602, 2.266, -2.403], [3.205, 3.399, -2.403], [-6.409, 4.532, -0.801], [-1.602, 5.665, -0.801], [3.205, 4.532, -0.801], [1.602, 1.133, -0.801], [-3.205, 4.532, -0.801], [1.602, 5.665, -0.801], [0.0, 4.532, -0.801], [-1.602, 1.133, -0.801], [1.602, 2.266, 0.801], [0.0, 7.931, 0.801], [-1.602, 2.266, 0.801], [3.205, 3.399, 0.801], [-1.602, 6.798, 0.801], [-3.205, 3.399, 0.801], [1.602, 6.798, 0.801], [0.0, 3.399, 0.801], [3.205, 4.532, 2.403], [1.602, 1.133, 2.403], [0.0, 4.532, 2.403], [-1.602, 1.133, 2.403], [0.0, 0.0, 2.403], [-1.602, 5.665, 2.403], [-3.205, 4.532, 2.403], [1.602, 5.665, 2.403], [-1.602, 2.266, 4.006], [3.205, 3.399, 4.006], [1.602, 6.798, 4.006], [0.0, 3.399, 4.006], [1.602, 2.266, 4.006], [0.0, 7.931, 4.006], [-1.602, 6.798, 4.006], [-3.205, 3.399, 4.006], [-0.003, 4.538, 5.594], [-1.59, 1.13, 5.62], [-3.206, 4.533, 5.6], [1.588, 5.663, 5.62], [3.203, 4.549, 5.63], [1.601, 1.134, 5.605], [0.001, 0.005, 5.595], [-1.604, 5.666, 5.604], [-1.617, 6.831, 7.178], [1.613, 2.299, 7.178], [-3.205, 3.297, 7.175], [0.013, 3.429, 7.205], [-0.017, 7.959, 7.206], [-1.563, 2.254, 7.236], [1.562, 6.787, 7.237], [3.202, 3.439, 7.256], [-3.206, 4.622, 8.482], [-1.687, 5.645, 8.774], [-4.726, 5.645, 8.774], [-0.043, 4.596, 8.789], [0.04, 0.063, 8.788], [1.461, 5.817, 8.975], [-1.463, 1.286, 8.975], [3.203, 3.134, 10.235], [-0.118, 3.081, 10.582], [0.111, 7.62, 10.585], [-3.209, 2.866, 10.704], [-3.21, 5.336, 12.657], [3.201, 5.18, 12.708], [0.069, 0.776, 12.831], [-0.08, 5.3, 12.818], [3.2, 2.979, 14.888], [-3.206, 3.031, 14.877], [0.004, 7.556, 14.88], [-0.012, 3.045, 14.892], [-0.007, 5.304, 17.094], [-0.011, 0.742, 17.054], [3.192, 5.284, 16.986], [-3.206, 5.276, 17.021], [3.234, 3.043, 19.197], [-3.234, 2.999, 19.2], [-0.008, 7.647, 19.212], [-0.001, 2.957, 19.175]]}}, {"contact_face": "(100)", "contact_strains_percent": [3.2, -2.7], "area_angstrom2": 58.1, "formula": "B50P53Sb12Y15", "electron_barrier_eV": 1.4, "hole_barrier_eV": 0.54, "interface_energy_J_per_m2": 1.74, "k_mesh": [4, 4, 1], "largest_force_eV_per_angstrom": 0.192, "relaxation_settled": true, "thickest_mixed_layer_angstrom": 1.3, "contact_atoms": 27, "contact_atoms_over_3.6_angstrom_from_the_semiconductors": 17, "structure_from_the_learned_potential": {"lattice_angstrom": [[-6.409, 0.0, 0.0], [-3.205, -9.064, 0.0], [-0.419, 1.28, 36.081]], "species": ["Sb", "Sb", "Y", "Y", "Y", "P", "P", "B", "P", "P", "B", "B", "B", "P", "B", "B", "P", "P", "P", "B", "B", "B", "P", "B", "P", "B", "P", "B", "P", "B", "P", "B", "P", "B", "P", "B", "P", "B", "P", "B", "P", "B", "P", "B", "P", "B", "P", "B", "P", "B", "P", "B", "P", "B", "P", "B", "P", "B", "P", "B", "P", "B", "P", "B", "P", "B", "P", "B", "P", "B", "P", "B", "P", "B", "P", "B", "P", "B", "P", "B", "P", "B", "P", "B", "P", "P", "B", "B", "P", "P", "P", "B", "B", "P", "P", "B", "B", "B", "P", "B", "P", "P", "B", "B", "P", "P", "P", "Y", "Sb", "Y", "Y", "P", "Y", "Y", "Y", "Sb", "Sb", "Sb", "Y", "Y", "Y", "Sb", "Sb", "Sb", "Y", "Y", "Y", "Sb", "Sb", "Sb"], "cartesian_positions_angstrom": [[-4.797, -2.469, -11.131], [-4.801, -8.177, -11.032], [-1.596, -2.076, -11.122], [-4.801, -5.322, -11.112], [-8.006, -8.52, -10.781], [-6.45, -5.688, -8.919], [-3.156, -5.685, -8.915], [-8.008, -6.818, -8.801], [-6.392, -1.084, -8.79], [-3.215, -1.08, -8.788], [-4.802, -6.774, -8.769], [-4.802, -2.192, -8.725], [-1.6, -2.136, -8.637], [-4.803, -3.446, -7.266], [-6.408, -4.546, -7.259], [-3.198, -4.544, -7.257], [-1.598, -3.408, -7.239], [-8.007, -7.898, -7.214], [-4.803, -7.927, -7.219], [-6.406, -9.02, -7.168], [-3.199, -9.021, -7.17], [-8.009, -6.784, -5.595], [-6.41, -1.134, -5.609], [-4.804, -6.781, -5.611], [-3.199, -1.135, -5.608], [-4.805, -2.278, -5.633], [-6.41, -5.653, -5.624], [-1.599, -2.278, -5.602], [-3.198, -5.653, -5.624], [-6.409, -4.532, -4.006], [-8.012, -7.931, -4.006], [-3.205, -4.532, -4.006], [-4.807, -7.931, -4.006], [-3.205, 0.0, -4.006], [-4.807, -3.399, -4.006], [0.0, 0.0, -4.006], [-1.602, -3.399, -4.006], [-4.807, -2.266, -2.403], [-6.409, -5.665, -2.403], [-1.602, -2.266, -2.403], [-3.205, -5.665, -2.403], [-4.807, -6.798, -2.403], [-3.205, -1.133, -2.403], [-8.012, -6.798, -2.403], [-6.409, -1.133, -2.403], [-3.205, 0.0, -0.801], [-4.807, -3.399, -0.801], [0.0, 0.0, -0.801], [-1.602, -3.399, -0.801], [-3.205, -4.532, -0.801], [-4.807, -7.931, -0.801], [-6.409, -4.532, -0.801], [-8.012, -7.931, -0.801], [-4.807, -6.798, 0.801], [-3.205, -1.133, 0.801], [-8.012, -6.798, 0.801], [-6.409, -1.133, 0.801], [-1.602, -2.266, 0.801], [-3.205, -5.665, 0.801], [-4.807, -2.266, 0.801], [-6.409, -5.665, 0.801], [-3.205, -4.532, 2.403], [-4.807, -7.931, 2.403], [-6.409, -4.532, 2.403], [-8.012, -7.931, 2.403], [0.0, 0.0, 2.403], [-1.602, -3.399, 2.403], [-3.205, 0.0, 2.403], [-4.807, -3.399, 2.403], [-1.602, -2.266, 4.006], [-3.205, -5.665, 4.006], [-4.807, -2.266, 4.006], [-6.409, -5.665, 4.006], [-8.012, -6.798, 4.006], [-6.409, -1.133, 4.006], [-4.807, -6.798, 4.006], [-3.205, -1.133, 4.006], [-0.011, -0.016, 5.626], [-1.605, -3.392, 5.62], [-3.207, -0.002, 5.616], [-4.8, -3.388, 5.615], [-6.411, -4.53, 5.612], [-8.018, -7.937, 5.637], [-3.199, -4.525, 5.587], [-4.816, -7.946, 5.59], [-3.216, -5.674, 7.152], [-4.804, -6.806, 7.157], [-4.791, -2.232, 7.214], [-6.42, -5.671, 7.213], [-6.421, -1.155, 7.251], [-3.185, -1.087, 7.259], [-1.634, -2.298, 7.262], [-8.02, -6.809, 7.264], [-4.854, -3.365, 8.806], [-4.687, -7.876, 8.798], [-3.371, -4.649, 8.782], [-6.434, -4.501, 8.78], [-6.367, -0.023, 8.853], [-1.702, -3.506, 8.887], [-6.388, -8.987, 8.908], [-8.011, -7.892, 8.952], [-3.997, -6.107, 10.114], [-4.844, -2.277, 10.395], [-1.674, -2.309, 10.427], [-6.115, -5.45, 10.423], [-3.287, -1.146, 10.497], [-6.426, -1.179, 10.54], [-7.984, -6.929, 11.764], [-1.902, -3.794, 12.368], [-5.049, -4.24, 12.552], [-1.759, -0.636, 12.697], [-5.354, -7.067, 12.944], [-5.243, -6.936, 15.629], [-1.958, -3.935, 15.479], [-5.174, -0.861, 15.949], [-5.17, -3.856, 15.634], [-1.97, -0.916, 15.746], [-8.445, -6.98, 15.488], [-8.408, -6.928, 18.719], [-5.195, -3.939, 18.744], [-1.979, -0.873, 18.809], [-1.988, -3.915, 18.645], [-5.189, -0.884, 18.893], [-5.204, -6.936, 18.805], [-5.207, -6.909, 21.934], [-1.996, -3.938, 21.626], [-5.206, -0.873, 21.946], [-5.201, -3.9, 21.847], [-2.001, -0.924, 21.89], [-8.413, -6.897, 22.0]]}, "structure_relaxed_in_r2scan": {"lattice_angstrom": [[-6.409, 0.0, 0.0], [-3.205, -9.064, 0.0], [-0.372, 1.342, 36.071]], "species": ["Sb", "Sb", "Y", "Y", "Y", "P", "P", "B", "P", "P", "B", "B", "B", "P", "B", "B", "P", "P", "P", "B", "B", "B", "P", "B", "P", "B", "P", "B", "P", "B", "P", "B", "P", "B", "P", "B", "P", "B", "P", "B", "P", "B", "P", "B", "P", "B", "P", "B", "P", "B", "P", "B", "P", "B", "P", "B", "P", "B", "P", "B", "P", "B", "P", "B", "P", "B", "P", "B", "P", "B", "P", "B", "P", "B", "P", "B", "P", "B", "P", "B", "P", "B", "P", "B", "P", "P", "B", "B", "P", "P", "P", "B", "B", "P", "P", "B", "B", "B", "P", "B", "P", "P", "B", "B", "P", "P", "P", "Y", "Sb", "Y", "Y", "P", "Y", "Y", "Y", "Sb", "Sb", "Sb", "Y", "Y", "Y", "Sb", "Sb", "Sb", "Y", "Y", "Y", "Sb", "Sb", "Sb"], "cartesian_positions_angstrom": [[-4.799, -2.474, -11.106], [-4.817, -8.184, -10.97], [-1.595, -2.092, -11.081], [-4.81, -5.329, -11.066], [-8.023, -8.518, -10.821], [-6.464, -5.693, -8.898], [-3.145, -5.692, -8.9], [-8.009, -6.833, -8.831], [-6.385, -1.082, -8.763], [-3.224, -1.082, -8.762], [-4.805, -6.774, -8.804], [-4.805, -2.19, -8.706], [-1.602, -2.111, -8.591], [-4.805, -3.445, -7.251], [-6.405, -4.555, -7.252], [-3.205, -4.553, -7.253], [-1.6, -3.429, -7.238], [-8.009, -7.89, -7.219], [-4.805, -7.906, -7.222], [-6.408, -9.003, -7.166], [-3.202, -9.005, -7.167], [-8.011, -6.786, -5.596], [-6.413, -1.133, -5.615], [-4.806, -6.776, -5.608], [-3.198, -1.133, -5.615], [-4.806, -2.273, -5.63], [-6.412, -5.655, -5.62], [-1.601, -2.275, -5.607], [-3.199, -5.654, -5.62], [-6.409, -4.532, -4.006], [-8.012, -7.931, -4.006], [-3.205, -4.532, -4.006], [-4.807, -7.931, -4.006], [-3.205, 0.0, -4.006], [-4.807, -3.399, -4.006], [0.0, 0.0, -4.006], [-1.602, -3.399, -4.006], [-4.807, -2.266, -2.403], [-6.409, -5.665, -2.403], [-1.602, -2.266, -2.403], [-3.205, -5.665, -2.403], [-4.807, -6.798, -2.403], [-3.205, -1.133, -2.403], [-8.012, -6.798, -2.403], [-6.409, -1.133, -2.403], [-3.205, 0.0, -0.801], [-4.807, -3.399, -0.801], [0.0, 0.0, -0.801], [-1.602, -3.399, -0.801], [-3.205, -4.532, -0.801], [-4.807, -7.931, -0.801], [-6.409, -4.532, -0.801], [-8.012, -7.931, -0.801], [-4.807, -6.798, 0.801], [-3.205, -1.133, 0.801], [-8.012, -6.798, 0.801], [-6.409, -1.133, 0.801], [-1.602, -2.266, 0.801], [-3.205, -5.665, 0.801], [-4.807, -2.266, 0.801], [-6.409, -5.665, 0.801], [-3.205, -4.532, 2.403], [-4.807, -7.931, 2.403], [-6.409, -4.532, 2.403], [-8.012, -7.931, 2.403], [0.0, 0.0, 2.403], [-1.602, -3.399, 2.403], [-3.205, 0.0, 2.403], [-4.807, -3.399, 2.403], [-1.602, -2.266, 4.006], [-3.205, -5.665, 4.006], [-4.807, -2.266, 4.006], [-6.409, -5.665, 4.006], [-8.012, -6.798, 4.006], [-6.409, -1.133, 4.006], [-4.807, -6.798, 4.006], [-3.205, -1.133, 4.006], [-0.011, -0.011, 5.623], [-1.606, -3.398, 5.622], [-3.202, -0.0, 5.615], [-4.796, -3.389, 5.612], [-6.41, -4.53, 5.608], [-8.014, -7.938, 5.635], [-3.2, -4.53, 5.59], [-4.815, -7.939, 5.595], [-3.215, -5.662, 7.17], [-4.804, -6.797, 7.166], [-4.783, -2.218, 7.203], [-6.424, -5.668, 7.207], [-6.419, -1.147, 7.249], [-3.177, -1.08, 7.259], [-1.63, -2.29, 7.256], [-8.024, -6.804, 7.25], [-4.847, -3.364, 8.773], [-4.689, -7.877, 8.798], [-3.351, -4.631, 8.804], [-6.417, -4.487, 8.76], [-6.367, -0.019, 8.849], [-1.684, -3.484, 8.88], [-6.384, -8.982, 8.913], [-8.014, -7.888, 8.936], [-3.962, -6.083, 10.116], [-4.846, -2.256, 10.349], [-1.672, -2.299, 10.444], [-6.089, -5.461, 10.379], [-3.286, -1.144, 10.498], [-6.423, -1.169, 10.523], [-7.952, -6.894, 11.702], [-1.861, -3.768, 12.375], [-5.002, -4.374, 12.581], [-1.738, -0.622, 12.685], [-5.409, -7.093, 12.974], [-5.222, -6.957, 15.668], [-1.916, -3.928, 15.51], [-5.151, -0.872, 15.913], [-5.136, -3.874, 15.627], [-1.942, -0.922, 15.751], [-8.429, -6.984, 15.521], [-8.386, -6.944, 18.758], [-5.17, -3.95, 18.754], [-1.955, -0.888, 18.823], [-1.962, -3.933, 18.665], [-5.162, -0.901, 18.877], [-5.184, -6.95, 18.836], [-5.17, -6.928, 21.979], [-1.961, -3.946, 21.645], [-5.174, -0.906, 21.942], [-5.165, -3.926, 21.858], [-1.964, -0.951, 21.928], [-8.379, -6.918, 22.015]]}}], "notes_on_the_results": {"notes": ["in cells 1 and 2 the two interfaces together are rich in the semiconductor's anions, as the search could choose among a face's endings and add atoms; a real contact with fewer to draw on could have another barrier", "the search could add or remove atoms at the chemical potentials given, as if from a reservoir, and the interface energy includes what that gained; had the two crystals been their only source, with pure elements left over, the same cells would give 2.28 J/m², or less if those elements reacted in turn"]}, "run_times": ["structure search with the learned potential PET-MAD, 2 runs (122 to 130 atoms): 606 to 620 s each on 16 vCPUs (AMD EPYC).", "r²SCAN relaxation in our DFT code, 2 runs (122 to 130 atoms): 105 to 116 s each on 16 vCPUs (AMD EPYC).", "r²SCAN single point in our DFT code (122 atoms): 167 s on 16 vCPUs (AMD EPYC).", "r²SCAN single point in our DFT code (130 atoms): 76 s on 16 vCPUs (AMD EPYC)."]}